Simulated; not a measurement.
{"formula": "Zr8Cu", "space_group": "I4/mmm", "property": "relaxed structure and formation energy", "method": {"name": "r²SCAN", "program": "dft", "known_error": "On alloys and other crystals with few anions or none in our tests, it missed measured formation enthalpies by 0.05 eV per atom and volumes by 1.5% on average. Its competing phases and elements may have used any of our builds. Put on one zero, their energies agreed within 0.13 meV per atom in nine of ten, but about one magnetic run in fifty ended in another state."}, "notes": ["A learned potential took the relaxation's first steps, and DFT finished it. No distortion of lower symmetry was looked for, except any that an order of spins or orbitals brings, so the crystal may be unstable against one.", "The hull is built from a list of measured and predicted phases of these elements, in the same method. Most of those were relaxed by a learned potential and then loosely by DFT, which in a few left the potential's cell as it was.", "In our tests the cohesive energies of 22 transition metals missed by 0.4 eV per atom on average, and a compound carries its elements' errors in proportion.", "The states at the Fermi level are averaged over about 0.1 eV.", "A label such as Zr1 counts that element's sites, in the structure's order.", "The formation energy is relative to ω-Zr (lower in r²SCAN than its usual form) and fcc Cu.", "Our list of phases has no other structure of this formula, so none was compared."], "values": {"formation_energy_eV_per_atom": 0.084, "energy_above_hull_meV_per_atom": 127, "cohesive_energy_eV_per_atom": 5.41, "band_gap_eV": 0.0, "states_at_fermi_level_per_eV_per_atom": 1.27, "unenhanced_sommerfeld_coefficient_mJ_per_K2_per_mol_of_atoms": 2.98, "density_g_per_cm3": 6.69, "volume_Å3_per_atom": 21.89, "magnetic_order": "none", "dimensions_of_bonding": 3, "is_polar": false, "nearest_neighbours_Å": {"Zr–Cu": 3.09, "Zr–Zr": 3.11}, "neighbours": {"Zr1": "2 Cu at 3.09 Å and 10 Zr at 3.11 to 3.21 Å [cuboctahedron]", "Zr2": "11 Zr at 3.11 to 3.23 Å and 1 Cu at 3.15 Å [cuboctahedron]", "Cu": "12 Zr (8 at 3.09 and 4 at 3.15 Å) [cuboctahedron]"}, "lowest_mixture_of_other_formulas": [{"formula": "Zr", "share_of_atoms": 0.667}, {"formula": "Zr2Cu", "space_group": "I4/mmm", "share_of_atoms": 0.333, "formation_energy_eV_per_atom": -0.128, "structure_is_from": "the Materials Project"}], "energy_above_that_mixture_meV_per_atom": 127}, "structure": {"cell": {"a": 9.537, "c": 4.333}, "sites": [["Zr", "8h", 0.3362, 0.3362, 0], ["Zr", "8i", 0.3308, 0, 0], ["Cu", "2a", 0, 0, 0]], "relaxed_in": "r²SCAN", "before_relaxation": {"source": "a calculated one from the Alexandria database", "space_group": "I4/mmm", "cell": {"a": 9.578, "c": 4.323}, "sites": [["Zr", "8h", 0.3358, 0.3358, 0], ["Zr", "8i", 0.3308, 0, 0], ["Cu", "2a", 0, 0, 0]]}}, "notes_on_the_results": {"notes": ["No lower state came from starting with parallel or opposed spins."]}, "run_times": {"relaxation_and_ground_state": ["The learned potential PET-MAD, first guess at the structure, which DFT may not use (9 atoms): 15 s on 4 vCPUs (AMD EPYC).", "r²SCAN single point, 16 runs: from 6 s (9 atoms, 160 k-points, light settings) to 39 s (9 atoms, 160 k-points, spin-polarised, light settings) on 4 vCPUs, summing to 5.8 min.", "r²SCAN relaxation, 2 runs (9 atoms, 192 k-points): 11 s (2 steps) and 17 s (6 steps) on 4 vCPUs (AMD EPYC).", "r²SCAN single point with band energies (9 atoms, 320 k-points, bands at 129 k-points): 9 s on 16 vCPUs (AMD EPYC).", "Together these used 28 vCPU-minutes."]}}